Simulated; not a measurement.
{"formula": "Y2PdGa6", "space_group": "P-3m1", "property": "optical response and colour of a metal", "method": {"name": "r²SCAN", "program": "dft", "known_error": "In our tests on 21 metals, its reflectance near 633 nm missed the measured one by 4 percentage points in the median, but by 19 to 28 in copper, TiN and AuAl₂, and in an earlier test by 38 in VN."}, "notes": ["The spectrum is that of independent particles, without local fields or spin–orbit coupling. The free electrons' damping isn't calculated, but taken as 0.1 eV. The transitions between bands are smeared by 0.1 eV, and their lifetimes, which would smooth peaks and dips, are left out.", "A reflectance is a flat surface's at normal incidence, and the colour is that of its mirror reflection in daylight. They and ε are means over polarisations. The film is free-standing and has that mean ε, and the sunlight is AM1.5G. The sphere is far smaller than the wavelength, and a value for a range is a mean over photon energy.", "The lowest plasmon is taken as the first energy at which ε₁ rises through zero with an ε₂ under 2, or under 5 if that zero is sharp. The strongest peak of energy loss can lie far higher. Over 8 eV ε₁ often grazes zero, so the plasmon can be many eV wide, and another zero could have counted. Its energy hasn't been tested against measurement."], "values": {"unscreened_plasma_energy_of_free_electrons_eV": 4.27, "least_unscreened_plasma_energy_over_polarisations_eV": 3.86, "polarisation_of_plasmon_and_onset": "across c", "lowest_plasmon_eV": 14.28, "interband_onset_eV": null, "reflectance_percent": {"450 nm": 60, "550 nm": 58, "633 nm": 61, "650 nm": 61}, "permittivity_at_633_nm": {"ε1": -5.5, "ε2": 24}, "interband_ε2": {"0.5 eV": 80, "0.75 eV": 51, "1 eV": 44, "1.25 eV": 45, "1.5 eV": 33, "2 eV": 23, "3 eV": 14, "5 eV": 8.3}, "plasmonic_quality_−ε1/ε2_at_633_nm": 0.23, "colour_CIELAB": {"L*": 81, "a*": 2, "b*": 0, "C*": 2}, "sunlight_absorbed_by_an_opaque_piece_percent": 36, "daylight_through_a_10_nm_film_percent": 20, "width_of_hyperbolic_range_eV": 0.0, "absorption_of_a_small_sphere_in_water_um2_per_um3": {"400 to 700 nm": 13, "700 to 1350 nm": 3.9}, "mean_interband_ε2_from_800_to_2500_nm": 48}, "structure": {"cell": {"a": 5.804, "c": 5.69}, "sites": [["Y", "2d", "1/3", "2/3", 0.1453], ["Pd", "1a", 0, 0, 0], ["Ga", "6i", 0.177, 0.823, 0.6752]], "relaxed_in": "r²SCAN", "starting_structure": "a calculated one from the Alexandria database"}, "ground_state": {"method": "r²SCAN", "program": "dft", "energy_above_hull_meV_per_atom": 43, "magnetic_order": "none"}, "notes_on_the_results": {"notes": ["The free electrons' plasma energy is 4.27 eV (4.5 across c and 3.9 along c). The plasmon is given for light polarised across c, where the crystal conducts best. With the transitions between bands, the lowest plasmon lies at 14.28 eV, where that polarisation's ε₁ rises through zero and ε₂, with the free electrons' part, is 0.37.", "For light polarised across c, the ε₂ of the transitions between bands is already over 1 at 0.3 eV, the lowest energy that is looked at, so no onset is given. A clear window, in which it stays under 1 just above the plasmon, is looked for only where the plasmon lies under 5 eV.", "At 633 nm, by axis, ε is −8.3 + 25i across c and 0.22 + 22i along c. Depending on the polarisation, it reflects 64% across c and 55% along c, a contrast of 9 points.", "The absorption of a small sphere of it in water has no strong, clear peak between 0.5 and 5 eV, but rises to 63 μm² per μm³ by 5 eV. The sphere's plasmon needs ε₁ near −3.5 and a small ε₂.", "From 3.20 eV to 3.75 eV, ε₁ is negative for one polarisation and positive for another, and that is the widest of several such stretches. But to count as hyperbolic it has to be larger in size than ε₂ in both, and no such range is 0.05 eV wide. Within that stretch it comes nearest at 3.48 eV, where ε is −5.4 + 14i across c and 1.3 + 15i along c.", "The remaining notes are on the crystal's structure and ground state.", "Another structure of this formula, one built by analogy with a form of Sm₂PdGa₆, in space group Fm-3m, lies 20 meV per atom below the crystal."]}, "run_times": {"this_property": ["r²SCAN single point with independent-particle optics (9 atoms, 486 k-points, 124 bands, k·p interpolation between the k-points): 98 s on 4 vCPUs (Intel Xeon)."]}}